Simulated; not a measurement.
{"material": "amorphous Ti₄₂Bi₃₃Nb₂₅ oxide", "nominal_atomic_percent": {"Bi": 11.15, "Nb": 8.45, "O": 66.22, "Ti": 14.19}, "how_its_cells_were_made": "The learned potential PET-MAD-S 1.6 cooled 6 melts of about 102 atoms (starting temperature 3500 to 4100 K) at 77 to 90 K/ps, with its pressure corrected to DFT's, to 45% of their starting temperature, and then to 300 K in a few ps. VASP, in r²SCAN+rVV10 without spin, then relaxed each glass's atoms and volume at 0 K. Springs kept the hot anions from pairing. So fast a quench leaves more disorder than a real glass has, and the composition may really crystallise or unmix.", "cell": "Number 4 of 6. One cell's values scatter about the glass's.", "atoms_in_the_cell": {"Bi": 11, "Nb": 9, "O": 67, "Ti": 14}, "structure": {"method": "A learned potential's quench, last relaxed in r²SCAN+rVV10 by our DFT code.", "cubic_cell_side_angstrom": 11.064, "positions_angstrom": {"Bi": [[5.43, 9.67, 8.54], [0.75, 3.14, 7.97], [2.62, 6.25, 1.15], [9.06, 1.41, 9.49], [2.31, 4.58, 4.6], [2.03, 8.54, 4.18], [0.61, 3.38, 0.91], [10.62, 6.12, 9.7], [6.29, 6.49, 10.21], [7.59, 3.05, 6.61], [9.66, 0.33, 2.9]], "Nb": [[5.03, 7.1, 3.48], [8.71, 3.38, 3.29], [5.55, 3.82, 2.11], [4.01, 9.24, 0.49], [8.87, 9.09, 0.49], [2.34, 7.61, 7.64], [4.07, 2.3, 7.56], [4.76, 10.62, 4.94], [10.17, 0.82, 6.21]], "O": [[7.94, 10.33, 1.56], [3.27, 0.38, 3.46], [2.28, 7.92, 10.87], [5.43, 5.73, 2.2], [10.84, 5.51, 0.72], [10.59, 0.43, 8.25], [10.17, 9.93, 6.46], [4.24, 8.83, 4.19], [5.26, 10.23, 1.33], [1.79, 4.16, 10.18], [2.75, 3.74, 7.48], [8.47, 6.23, 9.24], [0.29, 0.14, 4.5], [0.51, 5.24, 3.6], [9.06, 4.24, 5.04], [9.15, 7.74, 2.04], [7.36, 3.12, 8.88], [9.17, 10.26, 10.02], [0.78, 8.6, 8.06], [3.63, 3.8, 2.48], [6.71, 3.66, 3.57], [3.68, 8.9, 7.71], [5.93, 0.13, 3.72], [0.94, 1.64, 6.37], [10.59, 9.88, 1.38], [9.19, 1.66, 4.78], [4.02, 5.75, 10.56], [5.19, 3.76, 6.78], [9.6, 2.51, 7.34], [8.64, 8.75, 7.95], [3.03, 6.54, 3.57], [7.81, 1.76, 2.35], [3.91, 6.1, 7.71], [2.33, 1.65, 0.73], [9.95, 6.98, 4.25], [0.65, 4.44, 6.09], [3.84, 10.58, 9.99], [5.02, 1.86, 1.95], [4.48, 3.45, 9.34], [8.95, 4.93, 2.43], [0.9, 10.37, 10.02], [6.62, 1.12, 10.95], [1.7, 6.19, 8.73], [9.9, 6.26, 6.96], [4.02, 1.25, 5.95], [2.52, 1.49, 8.73], [10.23, 2.53, 2.46], [1.89, 7.24, 5.87], [6.68, 7.93, 3.25], [8.63, 9.79, 4.37], [8.21, 0.36, 6.87], [5.24, 6.19, 5.12], [7.86, 7.79, 5.72], [0.81, 7.62, 1.98], [7.34, 5.2, 6.89], [10.62, 2.47, 10.43], [10.49, 8.14, 10.39], [1.97, 2.44, 3.79], [4.09, 7.78, 1.73], [7.48, 8.11, 10.93], [2.36, 10.14, 1.06], [6.27, 7.12, 8.04], [6.23, 3.76, 0.39], [6.03, 9.97, 6.2], [2.64, 10.26, 5.52], [4.99, 8.27, 10.19], [5.4, 1.3, 8.45]], "Ti": [[3.15, 4.89, 9.24], [2.3, 0.47, 10.24], [1.92, 0.81, 4.92], [6.51, 0.59, 1.67], [6.02, 2.56, 9.91], [10.37, 5.47, 5.38], [10.4, 9.65, 8.53], [0.92, 9.11, 0.42], [10.5, 6.46, 2.39], [5.46, 5.65, 6.84], [8.2, 9.67, 6.32], [8.21, 6.82, 7.53], [8.39, 8.06, 3.94], [3.18, 1.86, 2.39]]}}, "density": {"method": "The volume that VASP's r²SCAN+rVV10 gave after the learned potential's quench.", "known_error": "It was 4% from the measured density (root mean square) in 45 oxide glasses and dense films.", "g_per_cm3": 5.98}, "thermal_conductivity": {"method": "Calculated by the harmonic theory of Allen and Feldman, in r²SCAN+rVV10 without spin, by our plane-wave PAW DFT code. That relaxed the cell's atoms again at its volume, to 0.003 eV/Å, and found its force constants by perturbation theory, at 500 eV and Γ. They were interpolated to 4×4×4 wavevectors, with the long-ranged forces of the Born charges. A mode's diffusivity sums its couplings to the others by the heat flux, and we gave that sum's delta function a Gaussian's standard deviation of 1.1 meV, which is four spacings of the lower half of the modes. The modes have Bose–Einstein statistics, and the structure is frozen at every temperature. Anharmonicity, the long free paths of sound waves, any electrons' heat and a film's interfaces are left out.", "known_error": "It usually reads low, and it failed its check on films. For about 55 bulk oxide glasses at room temperature, it gave a median 0.8 of the measured value, and 0.65 to 1.1 for eight in ten. About a quarter of those were measured as diffusivities, which we multiplied by our own heat capacities. For 19 oxide and nitride films the median was 0.8 too, but that range was 0.5 to 1.6, and it predicted the changes between one laboratory's films no better than assuming none. In–Zn and In–Ga–Zn oxides read 0.45 to 0.75, and no oxide of Hf or Zr could be checked. Other temperatures are nearly unchecked, and the cold values can be much lower still, as Si₃N₄'s was at 100 K.", "cautions": ["Some of these results are doubtful; see the notes after them."], "at_300_k_w_per_m_k": 0.802, "along_x_y_and_z_at_300_k_w_per_m_k": [0.823, 0.78, 0.804], "by_temperature_w_per_m_k": {"100 K": 0.377, "150 K": 0.54, "200 K": 0.658, "250 K": 0.742, "300 K": 0.802, "400 K": 0.876, "500 K": 0.918, "600 K": 0.943}, "notes_on_the_results": {"cautions": ["In this cell, some interpolated modes away from Γ are imaginary, and are left out."]}}, "dielectric_response": {"method": "Perturbation theory in r²SCAN+rVV10 by our DFT code, on a shifted 2×2×2 mesh, with the ions' part from the harmonic modes at Γ. One soft mode can dominate that part in a cell.", "known_error": "These weren't themselves checked against measurements. In 356 oxide cells both constants were a median 2% above those of a method in VASP, whose static constant erred by about 25% against measured oxides. That one was 1.6 to 1.8 times too high for five of nine films with much La or Zr, and only 0.4 to 0.6 of the four highest measured constants, those of Nb₂O₅, SrTa₂O₆, LaLuO₃ and a bismuth borate.", "electronic_dielectric_constant": 5.49, "static_dielectric_constant": 41.3, "mean_born_charges_e": {"Bi": 4.69, "Nb": 6.37, "O": -2.73, "Ti": 5.29}}, "run_times": ["r²SCAN+rVV10 relaxation, perturbation theory with a field and Allen–Feldman sums in our DFT code (101 atoms): 773 s on 16 vCPUs (AMD EPYC)."]}